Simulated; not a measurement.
{"formula": "CaY2Rh9", "space_group": "R-3m", "property": "electric field gradients and quadrupole couplings", "method": {"name": "r²SCAN", "program": "dft", "known_error": "In our tests on 74 crystals, 83 quadrupole couplings of various elements lay typically 10% from the measured ones, and within 25% four times in five, though small ones can be far off."}, "notes": ["The gradients are for atoms at rest. Vzz is the tensor's principal value of largest size. A coupling is the size of eQVzz/h, for the isotope's tabulated quadrupole moment Q (Stone, IAEA, INDC(NDS)-0833, 2021). A site's number counts its element's sites in the structure's order."], "caution": "Some of these results are doubtful; see the notes after them.", "values": {"sites": {"Ca": {"Vzz_1e21_V_per_m2": 2.55, "asymmetry": 0.0, "Vzz_axis": "along c", "isotope": "43Ca", "quadrupole_coupling_size_MHz": 2.52, "highest_NQR_line_MHz": 0.54}, "Y": {"Vzz_1e21_V_per_m2": 2.87, "asymmetry": 0.0}, "Rh1": {"Vzz_1e21_V_per_m2": -3.1, "asymmetry": 0.0}, "Rh2": {"Vzz_1e21_V_per_m2": 1.76, "asymmetry": 0.0}, "Rh3": {"Vzz_1e21_V_per_m2": -1.37, "asymmetry": 0.75}}}, "structure": {"cell": {"a": 5.242, "c": 25.949}, "sites": [["Ca", "3a", 0, 0, 0], ["Y", "6c", 0, 0, 0.1378], ["Rh", "3b", 0, 0, 0.5], ["Rh", "6c", 0, 0, 0.3325], ["Rh", "18h", 0.1671, 0.8329, 0.251]], "relaxed_in": "r²SCAN", "starting_structure": "a calculated one from the Alexandria database"}, "ground_state": {"method": "r²SCAN", "program": "dft", "energy_above_hull_meV_per_atom": 14, "magnetic_order": "none"}, "notes_on_the_results": {"notes": ["At Y, Rh1, Rh2 and Rh3, a coarser mesh of k-points may change the gradient by up to a quarter, or by 0.04 × 10²¹ V/m² where it is small."]}, "run_times": {"this_property": ["r²SCAN single point with electric field gradients (12 atoms, 864 k-points): 20 s on 16 vCPUs (Intel Xeon).", "r²SCAN single point with electric field gradients (12 atoms, 500 k-points): 41 s on 4 vCPUs (Intel Xeon).", "Together these used 8.1 vCPU-minutes."]}}